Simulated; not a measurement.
{"formula": "Na4BiSc3S8", "space_group": "R-3m", "property": "refractive index and optical absorption", "method": {"name": "r²SCAN by independent particles, moved to HSE06's gap, without excitons, local fields, phonons or spin–orbit coupling", "program": "dft", "known_error": "In our tests on 54 crystals with direct gaps over 1.2 eV, it missed the refractive index measured below the gap by 3% on average, while Abbe numbers were about a quarter too high, and absorption near the edge was often only half the measured."}, "notes": ["If p, d or f levels of Bi form a band edge, spin–orbit coupling mixes them, which can brighten a weak or forbidden transition, though not one that parity forbids, and can shrink the spread between polarisations.", "The onsets share the error of HSE06's gap. In our tests on 150 semiconductors to which it gave 1 to 4 eV, HSE06 missed the measured gap by 0.3 eV on average, and was up to about 1 eV too narrow in ionic ones.", "Coordinates of k are in the reciprocal axes of the conventional cell."], "caution": "The crystal's structure or ground state is in some doubt; see the notes after the results.", "structure": {"cell": {"a": 7.694, "c": 19.759}, "sites": [["Na", "3a", 0, 0, 0], ["Na", "9e", 0.5, 0, 0], ["Bi", "3b", 0, 0, 0.5], ["Sc", "9d", 0.5, 0, 0.5], ["S", "6c", 0, 0, 0.2386], ["S", "18h", 0.1581, 0.8419, 0.0924]], "relaxed_in": "r²SCAN", "starting_structure": "a calculated one from the Alexandria database"}, "values": {"refractive_index_at_long_wavelengths": 2.44, "electronic_permittivity": 5.97, "refractive_index_at_589_nm": 2.62, "refractive_index_at_589_nm_by_polarisation": {"across c": 2.71, "along c": 2.41}, "birefringence_at_long_wavelengths": 0.217, "birefringence_at_589_nm": 0.297, "abbe_number": 10, "onset_of_direct_absorption_at_1_per_μm_eV": 3.17, "onset_above_band_gap_eV": 0.57, "onset_of_direct_absorption_at_10_per_μm_eV": 3.4, "direct_absorption_at_589_nm_per_μm": 0, "efficiency_of_an_ideal_solar_cell_0.5_μm_thick_by_direct_absorption_percent": 2.5}, "ground_state": {"method": "r²SCAN", "program": "dft", "energy_above_hull_meV_per_atom": 17, "magnetic_order": "none"}, "notes_on_the_results": {"notes": ["Every transition is moved up by 0.64 eV, which makes the least direct gap 2.91 eV, as in HSE06. The band gap in HSE06 is 2.61 eV, and without phonons nothing is absorbed between the two. The calculated cell is nearly 4 copies of a smaller one, whose bands it folds together, so the least direct gap here may be an indirect gap of that smaller cell.", "The transition across r²SCAN's least direct gap, at the zone-boundary point k = (0, 0.5, 1) in this cell's folded zone, is weak: its Kane energy 2|p|²/m is 0.01 eV, as a mean over polarisations. The first transition at that point whose mean Kane energy is 1 eV or more lies 0.80 eV higher.", "Some polarisation reaches 1 per μm at 3.16 eV, and at 3.49 eV all of them do, a spread of 0.32 eV. By axis, it is first reached at 3.16 eV across c and 3.49 eV along c.", "Up to 10 eV, the mean ε₂, smoothed by 0.1 eV, has peaks of 5.5 at 3.7 eV and 11 at 5.7 eV.", "Sunlight (AM1.5G) offers 5.0 mA/cm² above the band gap of 2.61 eV, of which a film 500 nm thick on a mirror, with no reflection at its front, absorbs 1.2 by direct transitions. With only the radiative loss of a perfect absorber with that gap, a film's efficiency would be 2.5%.", "The remaining notes are on the crystal's structure and ground state.", "Spin–orbit coupling narrows the gap in r²SCAN little, if at all. In our tests on such compounds of Pb, Bi or Po, that gap was typically 20 to 30% narrower than HSE06's, which may itself be too wide."]}, "run_times": {"this_property": ["HSE06 single point with band energies (16 atoms, 3×3×3 k-mesh, bands at 4 k-points): 33 s on 16 vCPUs (Intel Xeon).", "r²SCAN single point with independent-particle optics (16 atoms, 4×4×4 k-mesh, 146 bands, k·p interpolation between the k-points): 79 s on 4 vCPUs (Intel Xeon).", "r²SCAN single point with independent-particle optics (16 atoms, 4×4×4 k-mesh, 1 k-point for the optics, 42 empty bands): 33 s on 4 vCPUs (Intel Xeon).", "Together these used 16 vCPU-minutes."]}}